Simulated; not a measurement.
{"formula": "C7H12O4", "space_group": "P-1", "property": "relaxed structure and formation energy", "method": {"name": "r²SCAN+rVV10", "program": "dft", "known_error": "On molecular and organic crystals with hydrogen in our tests, none with a Hubbard U, it put 14 formation energies 0.1 eV per atom below their measured enthalpies, and made volumes 5% too small, on average. Its competing phases and elements may have used any of our builds. Put on one zero, their energies agreed within 0.13 meV per atom in nine of ten, but about one magnetic run in fifty ended in another state."}, "notes": ["The hull is built from a list of measured and predicted phases of these elements, in the same method. Most of those were relaxed by a learned potential and then loosely by DFT, which in a few left the potential's cell as it was.", "The formation energy leaves out zero-point energy, which matters with so much hydrogen.", "The cohesive energy is relative to free atoms, and not to free molecules.", "An organic compound can lie far above the hull and still keep, since its bonds change only over high barriers.", "The groups are judged by their atoms' distances, and leave out bonds to metals.", "A label such as C1 counts that element's sites, in the structure's order.", "The formation energy is relative to graphite, H₂ molecules and O₂ molecules.", "Our list of phases has no other structure of this formula, so none was compared.", "In a crystal of molecules, the gap in r²SCAN+rVV10 was typically 35 to 45% narrower than by G₀W₀ in our tests."], "values": {"formation_energy_eV_per_atom": -0.502, "energy_above_hull_meV_per_atom": 111, "cohesive_energy_eV_per_atom": 4.56, "band_gap_eV": 4.23, "gap_is_direct": false, "least_direct_gap_eV": 4.28, "density_g_per_cm3": 1.46, "volume_Å3_per_atom": 7.91, "magnetic_order": "none", "covalent_groups_of_non_metals_per_formula_unit": {"C7H10O3": 1, "H2O": 1}, "dimensions_of_bonding": 0, "is_polar": false, "nearest_neighbours_Å": {"H–O": 0.98, "C–H": 1.09, "C–O": 1.22}, "neighbours": {"C1": "1 H at 1.10 Å and 3 C (1 at 1.51, 1 at 1.52 and 1 at 1.53 Å)", "C2, C4, C5 and C6": "2 H at 1.09 to 1.10 Å (107 to 108° apart) and 2 C at 1.50 to 1.54 Å (C–C–C 110 to 112°)", "C3": "2 O at 1.22 and 1.32 Å (123° apart) and 1 C at 1.51 Å", "C7": "1 O at 1.23 Å and 2 C at 1.50 Å", "H1, H2, H3, H4, H5, H6, H8, H9 and H12": "1 C at 1.09 to 1.10 Å", "H7": "1 O at 1.02 Å, facing 1 O at 1.54 Å (O–H···O 174°)", "H10 and H11": "1 O at 0.98 Å, facing 1 O at 1.76 to 1.77 Å (O–H···O 169 to 176°)", "O1": "1 H at 1.02 Å and 1 C at 1.32 Å", "O2 and O4": "1 C at 1.22 to 1.23 Å", "O3": "2 H at 0.98 Å (108° apart)"}, "lowest_mixture_of_other_formulas": [{"formula": "H2O", "space_group": "R-3", "share_of_atoms": 0.522, "formation_energy_eV_per_atom": -1.067, "structure_is_from": "the Materials Project"}, {"formula": "C", "share_of_atoms": 0.261}, {"formula": "CH4", "space_group": "I-43m", "share_of_atoms": 0.217, "formation_energy_eV_per_atom": -0.258, "structure_is_from": "the Materials Project"}], "energy_above_that_mixture_meV_per_atom": 111}, "measured": ["Measured at 243 K: a = 6.730 Å, b = 7.209 Å, c = 8.437 Å, α = 85.93°, β = 83.08° and γ = 82.13° (Barcon et al., Acta Crystallographica C, 2004; COD 2013780). The relaxed volume is 9.5% smaller. In the measured cell, the relaxed fractional coordinates put every atom but H within 0.27 Å of its measured place, and every H within 0.57 Å. A measured place of H is often rough, above all where it was found with X-rays, which hardly see H and put it too near the atom that it is bonded to.", "Measured: volume 8.74 Å³/atom (243 K, diffraction)."], "structure": {"cell": {"a": 6.72, "b": 6.7, "c": 8.303, "alpha": 82.55, "beta": 84.46, "gamma": 79.72}, "sites": [["C", "2i", -0.0095, 0.2193, 0.2284], ["C", "2i", 0.0286, 0.373, 0.3367], ["C", "2i", 0.1526, 0.9154, 0.6827], ["C", "2i", 0.1665, 0.5181, 0.2483], ["C", "2i", 0.1903, 0.0968, 0.1631], ["C", "2i", 0.3279, 0.2413, 0.0722], ["C", "2i", 0.3571, 0.4009, 0.1748], ["H", "2i", 0.0907, 0.6997, 0.8762], ["H", "2i", 0.1009, 0.2898, 0.4437], ["H", "2i", 0.1143, 0.5387, 0.6201], ["H", "2i", 0.0877, 0.6139, 0.1484], ["H", "2i", 0.1618, 0.9931, 0.0802], ["H", "2i", 0.2021, 0.62, 0.3298], ["H", "2i", 0.2836, 0.1439, 0.6996], ["H", "2i", 0.2667, 0.0057, 0.2652], ["H", "2i", 0.2555, 0.3217, 0.9637], ["H", "2i", 0.4526, 0.3911, 0.6689], ["H", "2i", 0.4623, 0.7707, 0.4542], ["H", "2i", 0.4761, 0.1597, 0.032], ["O", "2i", 0.1858, 0.0586, 0.7666], ["O", "2i", 0.2323, 0.8931, 0.5459], ["O", "2i", 0.4146, 0.2923, 0.6046], ["O", "2i", 0.4739, 0.5695, 0.802]], "relaxed_in": "r²SCAN+rVV10", "before_relaxation": {"source": "a measured one from the Crystallography Open Database", "space_group": "P-1", "cell": {"a": 6.73, "b": 7.209, "c": 8.437, "alpha": 85.93, "beta": 83.08, "gamma": 82.13}, "sites": [["C", "2i", 0.0063, 0.2084, 0.2261], ["C", "2i", 0.0307, 0.3706, 0.3256], ["C", "2i", 0.1406, 0.913, 0.6858], ["C", "2i", 0.174, 0.5002, 0.2356], ["C", "2i", 0.2117, 0.0964, 0.1776], ["C", "2i", 0.3585, 0.2227, 0.0869], ["C", "2i", 0.3722, 0.3929, 0.175], ["H", "2i", 0.0498, 0.7377, 0.8728], ["H", "2i", 0.0836, 0.3205, 0.4255], ["H", "2i", 0.1016, 0.5569, 0.6469], ["H", "2i", 0.1108, 0.5663, 0.1452], ["H", "2i", 0.1945, 0.9964, 0.1096], ["H", "2i", 0.1975, 0.5943, 0.3072], ["H", "2i", 0.262, 0.131, 0.704], ["H", "2i", 0.2684, 0.0379, 0.2736], ["H", "2i", 0.3139, 0.2624, 0.982], ["H", "2i", 0.443, 0.367, 0.67], ["H", "2i", 0.48, 0.771, 0.443], ["H", "2i", 0.4928, 0.1505, 0.0695], ["O", "2i", 0.1624, 0.0602, 0.7648], ["O", "2i", 0.2311, 0.8828, 0.556], ["O", "2i", 0.4097, 0.2769, 0.6114], ["O", "2i", 0.4663, 0.5607, 0.8046]]}}, "notes_on_the_results": {"notes": ["DFT reaches this structure both by itself and after a learned potential has taken the relaxation's first steps. No distortion of lower symmetry was looked for, except any that an order of spins or orbitals brings, so the crystal may be unstable against one.", "Its volume ends 10% smaller and its cell's b ends 7% shorter than in the measured structure from which it began. The calculation leaves out thermal and zero-point expansion.", "The strongest bonds, judged by their lengths, form separate C₇H₁₀O₃ and H₂O groups, and the shortest contact between those is H–O at 1.54 Å. Between atoms other than H it is O–O at 2.56 Å.", "No moments survive from a start with parallel spins.", "The band gap is indirect, from a point near k = (0.1, 0.41, 0.32) to a point near k = (0.42, 0.01, 0.23). The least direct gap lies at a point near k = (0.32, 0.11, 0.32). Here k is in the reciprocal axes of the conventional cell."]}, "run_times": {"relaxation_and_ground_state": ["The learned potential PET-MAD, first guess at the structure, which DFT may not use (46 atoms): 28 s on 4 vCPUs (AMD EPYC).", "r²SCAN+rVV10 single point, 2 runs (46 atoms, 24 k-points, spin-polarised): 8 to 14 s each on 16 vCPUs (Intel Xeon).", "r²SCAN+rVV10 relaxation, 5 runs (46 atoms): from 9 s (32 k-points, 2 steps) to 40 s (120 k-points, 2 steps) on 16 vCPUs, summing to 2.0 min.", "r²SCAN+rVV10 single point with band energies, 2 runs (46 atoms, 32 k-points): 9 s (bands at 61 k-points) and 18 s (bands at 104 k-points) on 16 vCPUs.", "Together these used 47 vCPU-minutes."]}}